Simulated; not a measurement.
{"formula": "MnCu3", "space_group": "Pmmn", "property": "magnetic moments under pressure", "method": {"name": "r²SCAN, from cells of slightly less and more volume with the shape and atoms relaxed, at 0 K", "program": "dft", "known_error": "In our tests of r²SCAN on three strongly magnetic metals, the net moment's fall with pressure was within 12% of the measured one in two of them, but three times too small in YFe₂, and in 29 crystals whose d ln m/d ln V was 1 or more, another meta-GGA found no magnetic order in half, and typically differed by a factor of two in the rest."}, "notes": ["The remaining notes are on the crystal's structure and ground state.", "r²SCAN can give a metal moments that are too large, or that the real one lacks, and can choose the wrong order."], "structure": {"origin_choice": 2, "cell": {"a": 4.243, "b": 5.128, "c": 4.502}, "sites": [["Mn", "2a", 0.25, 0.25, 0.1546], ["Cu", "2b", 0.25, 0.75, 0.1704], ["Cu", "4e", 0.25, 0.5017, 0.6588]], "relaxed_in": "r²SCAN", "starting_structure": "a calculated one from the Alexandria database"}, "values": {"log_moment_slope_with_log_volume": 0.31, "hydrostatic_bulk_modulus_GPa": 138}, "ground_state": {"method": "r²SCAN", "program": "dft", "energy_above_hull_meV_per_atom": 16, "magnetic_order": "ferromagnetic"}, "notes_on_the_results": {"notes": ["With 2% less and more volume (steps of 0.02 in ln V), and the shape and atoms relaxed, in the same magnetic order, the pressure changes by +2.90 and −2.62 GPa, which is a bulk modulus of 138 GPa. Each 1% of volume changes a by 0.30%, b by 0.34% and c by 0.35%.", "The integral of the spin density's size, which is 1.16 μB per atom, changes by −0.63% when squeezed and by +0.60% when stretched, so d ln m/d ln V is 0.31. The net moment changes by −0.029 and +0.029 μB per formula unit."]}, "run_times": {"this_property": ["r²SCAN relaxation in a fixed cell, 6 runs (8 atoms, 896 k-points, spin-polarised): from 26 s (1 step) to 32 s (3 steps) on 16 vCPUs (AMD EPYC), summing to 3.0 min."]}}